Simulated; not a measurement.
{"property": "binding of a point defect to a dislocation", "host": "SiC", "host_structure": "zinc-blende", "dislocation": "90° Shockley partial", "burgers_vector": "1/6⟨112⟩, 1.78 Å long", "line": "⟨110⟩", "glide_plane": "{111}", "core": "C core", "form": "glide set, with the double-period reconstruction", "defect": "Al in place of Si", "series": ["Substitutes for Si, and its vacancy, at the 90° Shockley partial (C core; double period) in 3C-SiC, by defect", "Al in place of Si at the dislocations of 3C-SiC, by dislocation"], "definition": "The defect's energy in the perfect crystal less that at its best place found at the core, each over the same cell without it, so that a positive value means attraction. The defect is defined by the atoms added and removed, and may take any shape. The main value has the Fermi level at the middle of each method's own gap, and on each side the charge that HSE06 makes stable there, among those found. The cores' own bands keep their filling.", "cell": "A periodic cell of 576 atoms, 12.3 Å long along the line, has two straight dislocations of opposite sign, joined by a ribbon of intrinsic stacking fault. Each lies 15 Å from the nearest other, and the cell was strained to cancel its mean stress, except along the line. The two cores are chemically unlike. One dislocation takes the defect.", "method": "Plane-wave PAW DFT in our DFT code, at 0 K, with no vibrations or spin–orbit coupling. Every run has a cutoff of 330 eV (the middle of its fade, and below the program's default for many elements) and Gaussian smearing of 0.01 eV. r²SCAN relaxed the structures, at its own lattice. The values in HSE06 and a dielectric-dependent r²SCAN hybrid (15.3% exact exchange, which is 1/ε∞ in r²SCAN) are single points on those. Each supercell's energy follows our DFT code's search for lower electronic states, magnetic ones included. The reference is a perfect supercell of 576 atoms with the same length along the line. Forces are under 0.02 eV/Å, at the k-point (¼, ¼, ¼). Charged cells have Kumagai and Oba's correction, with r²SCAN's static permittivity (a mean of 9.8), and the two cells are aligned by the potential at the atoms farthest from the cores. A charge counts only where our own test finds its carriers bound to the defect, and not spread through the cell or along a core. A carrier that only a hybrid's own relaxation would trap is missed.", "search": "At the core the learned potential PET-MAD made 65 relaxations, from unlike sites and from random leaps. At each charge of the main search another learned potential relaxed 45 starts. DFT relaxed 15 structures: the lowest of those and some sites picked for their strain or bonding, and at other charges its own lowest and some with a bond opened. The perfect crystal was searched likewise, with 3 in DFT.", "known_errors": "This kind of calculation missed its small check against measurements. In Si, r²SCAN binds neutral O 44% and neutral B 90% more strongly than measured, and neutral Au 53% more weakly, though measurements average over sites. A weaker check of sites, mostly against images of nitride alloys, passed with 9 of 10: in eight cases in GaN, AlN and diamond (four from one experiment) r²SCAN puts the solute on the observed side of the core, as its size alone would, and in GaN it picks the dislocation that gathers more Al, but not the one that gathers more Mg. Binding energies in other hosts, and the charge levels, are unchecked. In 15 repeats, a cell with 1.8 times the atoms changed r²SCAN's binding by 0.025 eV (3%) on average, and by up to 0.08 eV (20%) for a charged dopant in GaAs. In 5, a longer line changed it by 0.016 eV (1%) on average. In 29 random cases, two searches from different seeds, one twice as wide and neither with exchanges of atoms, gave main values within 0.05 eV in 25. For a vacancy and an interstitial in SiC they differed by 0.6 and 0.7 eV (19 and 66%). In 6 cases the energy at some charge differed by over 0.1 eV, so the other charges and the levels are less sure. On 67 bindings in 14 semiconductors, r²SCAN in VASP differed by 0.024 eV (2%) on average, and at most by 0.18 eV (43%), for Cu in InP. That leaves out five in which VASP ended in another spin state, and those in which it gave no value. In 58 tests of r²SCAN, PBEsol and RPBE on small cells, these settings gave forces within 0.5% of those at 600 eV with the default cores.", "charge": {"at_the_core": -1, "in_the_perfect_crystal": -1}, "binding_energy_eV": {"r²SCAN": 0.51, "HSE06": 0.51, "dielectric-dependent r²SCAN hybrid": 0.53}, "agreement": "All find attraction. They span 0.02 eV, or 4% of their mean size.", "by_charge": {"+1": {"r²SCAN at the core": "leaves holes in a band", "r²SCAN in the perfect crystal": "leaves holes in a band"}, "0": {"r²SCAN at the core": "leaves holes in a band", "r²SCAN in the perfect crystal": "leaves holes in a band"}, "−1": {"r²SCAN at the core": "4 C at 1.98–2.08 Å, 0.0 μB", "r²SCAN in the perfect crystal": "4 C at 1.97–1.98 Å, 0.0 μB", "binding_eV": {"r²SCAN": 0.51, "HSE06": 0.51}}}, "charge_levels": {"about": "Transitions between the charges that count, in eV above the perfect crystal's valence edge, so with no shallow, hydrogen-like ones. HSE06 has only the charges that r²SCAN makes stable in or near its gap, at the core or in the crystal. The core's are given only within the window in which the clean core stays neutral, as judged by the clean array's bands and by opening a bond to trap two carriers.", "r²SCAN": {"crystal's_gap": 1.72, "in_the_perfect_crystal": "none found", "window": [0.52, 1.72], "at_the_core": "none found", "binding_eV_with_the_Fermi_level_at_the_window's_ends": [0.51, 0.51]}, "HSE06": {"crystal's_gap": 2.23, "in_the_perfect_crystal": "none found", "window": [0.55, 2.23], "at_the_core": "none found", "binding_eV_with_the_Fermi_level_at_the_window's_ends": [0.51, 0.51]}}, "by_place": {"about": "r²SCAN's binding at each unlike place that it relaxed, with the charge −1 there and in the perfect crystal.", "columns": ["x from the core's middle (Å)", "y", "the clean site's volume (% over the crystal's)", "nearest atoms", "binding (eV)"], "rows": [[1.9, 3.1, 6.6, "4 C at 1.98–2.08 Å", 0.51], [-0.8, 3.1, 5.5, "4 C at 1.96–2.06 Å", 0.45], [3.0, 0.6, 6.8, "4 C at 1.92–2.07 Å", 0.4], [-0.4, 0.6, 5.1, "4 C at 1.93–2.12 Å", 0.32], [-8.8, -6.9, 0.2, "4 C at 1.97–1.98 Å", -0.01, "between the dislocations"], [-1.7, -4.5, -4.6, "4 C at 1.91–1.96 Å", -0.35]]}, "structures_in_r²SCAN": {"about": "Of the main states. Atoms are given in Å from the guest, with z along the line, and at the core y normal to {111}. The crystal's nearest neighbours are 1.89 Å apart. A Löwdin charge depends on its basis, and suits only a comparison of the two places.", "clean_core": {"period_ang": 6.16, "in_6.16_ang_of_line": {"rings_of_3_4_5_or_7_atoms": {"5": 4, "7": 8}, "atoms_without_their_four_usual_neighbours": {"C bonded to 1 C and 3 Si": 4}}, "shortest_and_longest_bonds_ang": {"Si–C": [1.82, 2.01], "C–C": [1.68, 1.69]}, "least_and_greatest_bond_angle_deg": [92, 136]}, "at_the_core": {"ang_from_the_core's_middle": 3.6, "side": "away from the extra half-plane (stretched)", "clean_site's_Voronoi_volume_percent_over_the_crystal's": 6.6, "clean_site's_neighbours": {"C": 4}, "electron's_potential_energy_at_the_clean_site_over_the_far_atoms'_eV": -0.34, "nearest_atoms": "4 C at 1.98–2.08 Å", "ang_off_its_site": 0.02, "host_atoms_that_moved_over_0.3_bonds": 0, "Lowdin_charge_e": 0.83, "moment_added_to_the_cell_muB": 0.0, "charge_correction_eV": 0.09, "atoms": ["Al 0.00 0.00 0.00", "C 1.04 -0.57 1.59", "C 1.07 -0.58 -1.61", "C -0.01 2.04 0.00", "C -1.97 -0.64 0.12", "Si 1.16 -2.43 1.43", "Si 0.11 0.08 -3.06", "Si -2.72 0.03 -1.46", "Si 0.10 0.08 3.08", "Si -0.89 2.62 1.53", "Si 2.77 0.10 1.53", "Si -0.89 2.63 -1.53", "Si 1.78 2.63 -0.01", "Si -2.74 0.03 1.64", "Si 2.79 0.11 -1.56", "Si 1.32 -2.44 -1.64", "C 0.34 -3.20 -0.23"]}, "in_the_perfect_crystal": {"nearest_atoms": "4 C at 1.97–1.98 Å", "ang_off_its_site": 0.0, "host_atoms_that_moved_over_0.3_bonds": 0, "Lowdin_charge_e": 0.82, "moment_added_to_the_cell_muB": 0.0, "charge_correction_eV": 0.1, "atoms": ["Al 0.00 0.00 0.00", "C 0.93 -0.66 1.61", "C 0.93 -0.66 -1.61", "C 0.00 1.98 0.00", "C -1.86 -0.66 0.00", "Si 0.01 -0.01 3.08", "Si 0.01 -0.01 -3.08", "Si -1.79 -2.50 0.00", "Si 1.76 2.52 0.00", "Si -0.88 2.52 1.53", "Si -2.67 -0.01 1.53", "Si 0.90 -2.50 -1.55", "Si 2.66 -0.01 -1.55", "Si -2.67 -0.01 -1.53", "Si 0.90 -2.50 1.55", "Si -0.88 2.52 -1.53", "Si 2.66 -0.01 1.55"]}}, "run_times": ["r²SCAN relaxation of the host alone in the dipole's cell, with a search for lower electronic states, in our DFT code (576 atoms): 19 s on one H100.", "a search of a defect's sites and shapes, with the learned potential PET-MAD, 2 runs (576 atoms): 168 to 224 s each on 16 vCPUs (AMD EPYC, Intel Xeon).", "r²SCAN relaxation of the defect in the dipole's cell, with a search for lower electronic states, in our DFT code, 15 runs (576 atoms): 18 to 92 s each on one H100.", "relaxations with a learned potential, and not DFT, 6 runs (576 atoms): 5 to 7 s each on one shared H100.", "HSE06 single point of the defect in the dipole's cell, with a search for lower electronic states, in our DFT code (576 atoms): 29 s on one H100.", "HSE06 single point of the host alone in the dipole's cell, with a search for lower electronic states, in our DFT code (576 atoms): 29 s on one H100.", "r²SCAN relaxation of carriers that the clean core traps, in the dipole's cell, with a search for lower electronic states, in our DFT code, 2 runs (576 atoms): 24 to 63 s each on one H100.", "dielectric-dependent r²SCAN hybrid single point of the defect in the dipole's cell, with a search for lower electronic states, in our DFT code (576 atoms): 39 s on one H100.", "dielectric-dependent r²SCAN hybrid single point of the host alone in the dipole's cell, with a search for lower electronic states, in our DFT code (576 atoms): 43 s on one H100.", "r²SCAN relaxation of the host alone in the perfect supercell, with a search for lower electronic states, in our DFT code (576 atoms): 245 s on 16 vCPUs (AMD EPYC).", "r²SCAN relaxation of the defect in the perfect supercell, with a search for lower electronic states, in our DFT code, 3 runs (576 atoms): 292 to 1,151 s each on 16 vCPUs (AMD EPYC).", "HSE06 single point of the defect in the perfect supercell, with a search for lower electronic states, in our DFT code (576 atoms): 38 s on one H200.", "HSE06 single point of the host alone in the perfect supercell, with a search for lower electronic states, in our DFT code (576 atoms): 29 s on one H200.", "dielectric-dependent r²SCAN hybrid single point of the defect in the perfect supercell, with a search for lower electronic states, in our DFT code (576 atoms): 40 s on one H100.", "dielectric-dependent r²SCAN hybrid single point of the host alone in the perfect supercell, with a search for lower electronic states, in our DFT code (576 atoms): 36 s on one H200."]}